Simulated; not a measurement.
{"formula": "Sr3IrIn3", "space_group": "C2/m", "property": "Bader charges", "method": {"name": "r²SCAN, with Bader's analysis of the density", "program": "our DFT code", "known_error": "In our tests on over 100 crystals, our DFT code's and VASP's mean charges of an element differed by 0.01 e in the median, and by about 0.3 e at most, in perchlorates, where our DFT code's match a calculation with all the electrons."}, "notes": ["Sites are numbered by element in the order of the structure's list, and are given only where an element's atoms differ by 0.05 e or more.", "A Bader charge is not an oxidation state: in a salt it's usually smaller, and in an alloy it also counts how the atoms share the space.", "Our own script averages the atoms' charges, and gives any maximum of the density on a bond between two like atoms of a non-metal or metalloid to those atoms.", "Electrons between the atoms, as in an electride, count as an atom's unless the density has a maximum there.", "The values leave out spin–orbit coupling."], "structure": {"cell": {"a": 12.345, "b": 4.352, "c": 16.804, "beta": 107.39}, "sites": [["Sr", "4i", 0.0173, 0, 0.3899], ["Sr", "4i", 0.1147, 0, 0.9194], ["Sr", "4i", 0.245, 0, 0.2483], ["Ir", "4i", 0.287, 0, 0.6208], ["In", "4i", 0.32, 0, 0.4622], ["In", "4i", 0.3952, 0, 0.9209], ["In", "4i", 0.4692, 0, 0.7619]], "relaxed_in": "r²SCAN", "starting_structure": "a calculated one from the Alexandria database"}, "values": {"mean_charges_e": {"Sr": 1.32, "Ir": -1.66, "In": -0.76}, "charges_of_unlike_sites_e": {"In1": -0.06, "In2": -1.24, "In3": -0.98}, "mean_basin_volumes_Å3": {"Sr": 22.2, "Ir": 33.0, "In": 38.6}}, "ground_state": {"method": "r²SCAN", "program": "our DFT code", "energy_above_hull_meV_per_atom": 37, "magnetic_order": "none"}, "run_times": {"this_property": ["Our DFT code, r²SCAN single point with Bader charges (14 atoms, 225 k-points): 33 s on 16 vCPUs (Intel Xeon)."]}}